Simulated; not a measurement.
{"formula": "NiPd2Sb2", "space_group": "Ibam", "property": "Mössbauer parameters", "of": {"nucleus": "121Sb"}, "method": {"name": "r²SCAN", "program": "dft", "known_error": "In our tests its isomer shifts missed 16 measured ones by 0.5 mm/s on average, and its quadrupole couplings missed 83 measured ones of various elements, three of them Sb's, by 10% in the median."}, "notes": ["The parameters are for atoms at rest. Velocities are for the γ ray of 37.13 keV. The coupling is eQVzz, for the ground level's tabulated quadrupole moment Q of −543 mb (Stone, IAEA, INDC(NDS)-0833, 2021).", "The isomer shift is against InSb, from the density at the nucleus by a straight line that is fitted to the measured shifts of 16 sites. In our tests that line put InSb itself at +0.47 mm/s, and not at zero. How well it ranks similar crystals hasn't been tested.", "Spin–orbit coupling is left out, which can move the gradients at and beside Sb. In our tests it moved some heavy elements' by next to nothing, and Bi's in Bi₂Se₃ by over half."], "values": {"sites": {"Sb": {"isomer_shift_mm_per_s": -0.24, "quadrupole_coupling_mm_per_s": 3.04, "Vzz_1e21_V_per_m2": -6.92, "asymmetry": 0.64, "Vzz_axis": "at 33° to its shortest bond (to Ni)"}}}, "structure": {"cell": {"a": 6.345, "b": 11.024, "c": 5.1}, "sites": [["Ni", "4a", 0, 0, 0.25], ["Pd", "8j", 0.139, 0.3965, 0], ["Sb", "8j", 0.2245, 0.1484, 0]], "relaxed_in": "r²SCAN", "starting_structure": "a calculated one from the Alexandria database"}, "ground_state": {"method": "r²SCAN", "program": "dft", "energy_above_hull_meV_per_atom": 1, "magnetic_order": "none"}, "notes_on_the_results": {"notes": ["By Löwdin's projections, Sb's valence shell holds 1.69 s and 3.34 p electrons, of which the p orbital along the axis of Vzz holds 1.15 electrons, and the two across it 1.10 each on average. These counts move charge from anions to cations, so they compare only between sites with like neighbours, and to about 0.03 electron. In our tests an imbalance of under 0.2 electron followed the gradient poorly. In a few test crystals an s electron was worth about −19 mm/s of shift, and a p electron +1."]}, "run_times": {"this_property": ["r²SCAN single point with electric field gradients, 2 runs (10 atoms): 18 s (1,080 k-points) and 28 s (2,400 k-points) on 16 vCPUs (AMD EPYC).", "r²SCAN single point (10 atoms, 576 k-points): 59 s on 4 vCPUs (AMD EPYC).", "Together these used 16 vCPU-minutes."]}}